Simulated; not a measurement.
{"formula": "C6H8CaO7", "space_group": "C2/m", "property": "orbital make-up of the electronic states", "method": {"name": "r²SCAN+rVV10, with Löwdin's projections of the states", "program": "our DFT code", "known_error": "In our tests on 61 crystals, our DFT code and VASP agreed within 0.05 eV on a centre and 1 point on a share nine times in ten, but another choice of orbitals often changes a share by 10 to 60% of itself, and typically moves a centre by 0.1 eV, or by 0.3 for an early metal's d and 0.7 for a metal's p."}, "notes": ["Our DFT code projects the states on free atoms' orbitals, made orthogonal by Löwdin's method, and our own script averages over energy, so counts and shares are approximate.", "A shell's centre is the mean energy of the middle 80% of its filled states, over all its element's atoms, and its marks are the means around their 10% and 90% points. Its count includes its share of the bonds, so a formally empty shell has one too.", "What a shell has below the lowest energy that is counted, as in the 2s bands of N, O and F, is left out, so its count can be short.", "Energies are from the valence-band top, and states are counted down to −12 eV. A shell may have gaps between its marks, so its centre is a mean and needn't be a level. Weight in a distant band can pull a mark far out, and the centre too.", "The shares of the highest filled and the lowest empty state are means over any states that are degenerate with them. Those within 0.3 eV can differ, since a flatter band nearby can outweigh that state.", "The rest of the states lies in shells that aren't named, such as most elements' outer s, or in no orbital, as between the atoms. Most metals' empty p shells aren't projected on, so their neighbours' counts and shares take in part of that weight.", "The empty d shell of Ca is projected on for the shares, and not for the counts.", "The d shell of Ca is wide enough to take in part of the neighbours' states, so its weight in the filled states can be too high.", "The remaining notes are on the crystal's structure and ground state.", "The gap in r²SCAN+rVV10 is typically 20 to 30% too narrow, by our tests."], "structure": {"cell": {"a": 14.015, "b": 7.235, "c": 8.64, "beta": 107.43}, "sites": [["Ca", "4i", 0.2253, 0, 0.0886], ["H", "4g", 0, 0.1502, 0], ["H", "4h", 0, 0.1496, 0.5], ["H", "4i", 0.055, 0, 0.2539], ["H", "4i", 0.1626, 0, 0.3838], ["H", "8j", 0.1183, 0.1093, 0.7702], ["H", "8j", 0.2359, 0.1068, 0.6391], ["C", "4g", 0, 0.2992, 0], ["C", "4h", 0, 0.2994, 0.5], ["C", "8j", 0.0806, 0.3945, 0.6028], ["C", "8j", 0.0895, 0.3945, 0.0262], ["O", "4i", 0.098, 0, 0.8206], ["O", "4i", 0.1261, 0, 0.2669], ["O", "4i", 0.2449, 0, 0.577], ["O", "8j", 0.1553, 0.3183, 0.7023], ["O", "8j", 0.1739, 0.3194, 0.0486]], "relaxed_in": "r²SCAN+rVV10", "starting_structure": "a measured one from the Crystallography Open Database"}, "values": {"filled_shells": {"H 1s": {"electrons_per_atom": 0.4, "centre_eV": -7.09, "lower_mark_eV": -9.1, "upper_mark_eV": -4.3}, "C 2p": {"electrons_per_atom": 2.4, "centre_eV": -5.45, "lower_mark_eV": -9.8, "upper_mark_eV": -0.8}, "O 2p": {"electrons_per_atom": 4.9, "centre_eV": -4.21, "lower_mark_eV": -8.1, "upper_mark_eV": -1.4}}, "shares_within_0.3_eV_of_the_valence_band_top_percent": {"C 2p": 66, "O 2p": 33, "the rest": 1}, "shares_within_0.3_eV_of_the_conduction_band_bottom_percent": {"C 2p": 55, "O 2p": 41, "Ca 3d": 1, "H 1s": 1, "the rest": 2}, "shares_of_the_highest_filled_state_percent": {"C 2p": 66, "O 2p": 33, "the rest": 1}, "shares_of_the_lowest_empty_state_percent": {"C 2p": 55, "O 2p": 40, "H 1s": 1, "Ca 3d": 1, "the rest": 3}}, "ground_state": {"method": "r²SCAN+rVV10", "program": "our DFT code", "energy_above_hull_meV_per_atom": 164, "magnetic_order": "none"}, "run_times": {"this_property": ["Our DFT code, r²SCAN+rVV10 single point with density of states, 2 runs (44 atoms, 48 k-points, 567-point k-mesh for the density of states): 55 to 71 s each on 16 vCPUs (AMD EPYC).", "Of these, the runs added for the analysis of the shells (methods run: r²SCAN+rVV10) used 19 vCPU-minutes.", "Of these, the runs added for the analysis of the band edges (methods run: r²SCAN+rVV10) used 15 vCPU-minutes.", "A calculation may also rest on runs that weren't added for it."]}}